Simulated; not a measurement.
{"formula": "Zr4WC5", "space_group": "R-3m", "property": "orbital make-up of the electronic states", "method": {"name": "r²SCAN, with Löwdin's projections of the states", "program": "our DFT code", "known_error": "In our tests on 61 crystals, our DFT code and VASP agreed within 0.05 eV on a centre and 1 point on a share nine times in ten, but another choice of orbitals often changes a share by 10 to 60% of itself, and typically moves a centre by 0.1 eV, or by 0.3 for an early metal's d and 0.7 for a metal's p."}, "notes": ["Our DFT code projects the states on free atoms' orbitals, made orthogonal by Löwdin's method, and our own script averages over energy, so counts and shares are approximate.", "A shell's centre is the mean energy of the middle 80% of its filled states, over all its element's atoms, and its marks are the means around their 10% and 90% points. Its count includes its share of the bonds, so a formally empty shell has one too.", "Energies are from the Fermi level, and states are counted down to −17 eV. A shell may have gaps between its marks, so its centre is a mean and needn't be a level. Weight in a distant band can pull a mark far out, and the centre too.", "Densities of states are of both spins, and are converged to about 5%, except beside narrow peaks and in dips. Those at the Fermi level are averaged over about 0.1 eV, so beside a steep edge they take in its tail.", "The rest of the states lies in shells that aren't named, such as most elements' outer s, or in no orbital, as between the atoms. Most metals' empty p shells aren't projected on, so their neighbours' counts and shares take in part of that weight.", "These states are calculated without spin–orbit coupling, which would split W 5d."], "values": {"filled_shells": {"Zr 4d": {"electrons_per_atom": 2.8, "centre_eV": null, "lower_mark_eV": null, "upper_mark_eV": -1.6}, "W 5d": {"electrons_per_atom": 4.5, "centre_eV": null, "lower_mark_eV": null, "upper_mark_eV": -0.7}, "C 2p": {"electrons_per_atom": 3.3, "centre_eV": -3.31, "lower_mark_eV": -5.5, "upper_mark_eV": -1.3}}, "states_at_the_fermi_level_per_eV_per_atom": 0.24, "mean_states_per_eV_per_atom_in_ranges_from_the_fermi_level": {"−1.5 to 0 eV": 0.23, "−0.3 to 0 eV": 0.21, "0 to 0.3 eV": 0.19, "0 to 1.5 eV": 0.31}, "shares_at_the_fermi_level_percent": {"W 5d": 39, "C 2p": 35, "Zr 4d": 21, "the rest": 5}, "states_at_the_fermi_level_per_eV_per_atom_of_its_element": {"Zr 4d": 0.13, "W 5d": 0.93, "C 2p": 0.17}}, "structure": {"cell": {"a": 3.274, "c": 40.129}, "sites": [["Zr", "6c", 0, 0, 0.2008], ["Zr", "6c", 0, 0, 0.3976], ["W", "3a", 0, 0, 0], ["C", "3b", 0, 0, 0.5], ["C", "6c", 0, 0, 0.098], ["C", "6c", 0, 0, 0.304]], "relaxed_in": "r²SCAN", "starting_structure": "a calculated one from the Materials Project"}, "ground_state": {"method": "r²SCAN", "program": "our DFT code", "energy_above_hull_meV_per_atom": 57, "magnetic_order": "none"}, "notes_on_the_results": {"notes": ["Part of Zr 4d lies far down, among the s bands, which pull its lower mark down to −9.7 eV, and can pull its centre too, which comes out at −3.69 eV, so neither is given as a value.", "Part of W 5d lies far down, among the s bands, which pull its lower mark down to −9.7 eV, and can pull its centre too, which comes out at −4.37 eV, so neither is given as a value.", "Within 1.5 eV of the Fermi level the density of states, per eV and atom and averaged over about 0.1 eV, is highest (0.59) at +1.40 eV. Within 1.5 eV of the Fermi level it is lowest (0.16) at +0.15 eV."]}, "run_times": {"this_property": ["Our DFT code, r²SCAN single point with density of states (10 atoms, 13×13×13 k-mesh, 23×23×23 k-mesh for the density of states): 46 s on 16 vCPUs (AMD EPYC)."]}}